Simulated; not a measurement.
{"formula": "SrAsO3", "space_group": "Cm", "property": "Bader charges", "method": {"name": "r²SCAN, with Bader's analysis of the density", "program": "our DFT code", "known_error": "In our tests on over 100 crystals, our DFT code's and VASP's mean charges of an element differed by 0.01 e in the median, and by about 0.3 e at most, in perchlorates, where our DFT code's match a calculation with all the electrons."}, "notes": ["Sites are numbered by element in the order of the structure's list, and are given only where an element's atoms differ by 0.05 e or more.", "A Bader charge is not an oxidation state: in a salt it's usually smaller, and in an alloy it also counts how the atoms share the space.", "Our own script averages the atoms' charges, and gives any maximum of the density on a bond between two like atoms of a non-metal or metalloid to those atoms.", "The remaining notes are on the crystal's structure and ground state.", "The gap in r²SCAN is typically 20 to 30% too narrow, by our tests."], "structure": {"cell": {"a": 8.341, "b": 10.577, "c": 4.368, "beta": 121.7}, "sites": [["Sr", "4b", 0, 0.2081, 0], ["As", "2a", 0.2561, 0, 0.6725], ["As", "2a", 0.6808, 0, 0.3189], ["O", "2a", 0.1246, 0, 0.2238], ["O", "2a", 0.494, 0, 0.8123], ["O", "4b", 0.2254, 0.1431, 0.8041], ["O", "4b", 0.2964, 0.3645, 0.3097]], "relaxed_in": "r²SCAN", "starting_structure": "a calculated one from the Alexandria database"}, "values": {"mean_charges_e": {"Sr": 1.68, "As": 2.22, "O": -1.3}, "charges_of_unlike_sites_e": {"As1": 2.79, "As2": 1.65, "O1": -1.31, "O2": -1.25, "O3": -1.3, "O4": -1.32}, "mean_basin_volumes_Å3": {"Sr": 18.1, "As": 13.6, "O": 16.7}}, "ground_state": {"method": "r²SCAN", "program": "our DFT code", "energy_above_hull_meV_per_atom": 123, "magnetic_order": "none"}, "run_times": {"this_property": ["Our DFT code, r²SCAN single point with Bader charges (10 atoms, 288 k-points): 37 s on 4 vCPUs (Intel Xeon)."]}}